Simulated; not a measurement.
{"formula": "Ba2AuZn", "space_group": "P4/mmm", "property": "Bader charges", "method": {"name": "r²SCAN, with Bader's analysis of the density", "program": "our DFT code", "known_error": "In our tests on over 100 crystals, our DFT code's and VASP's mean charges of an element differed by 0.01 e in the median, and by about 0.3 e at most, in perchlorates, where our DFT code's match a calculation with all the electrons."}, "notes": ["A Bader charge is not an oxidation state: in a salt it's usually smaller, and in an alloy it also counts how the atoms share the space.", "Our own script averages the atoms' charges, and gives any maximum of the density on a bond between two like atoms of a non-metal or metalloid to those atoms.", "Electrons between the atoms, as in an electride, count as an atom's unless the density has a maximum there.", "The values leave out spin–orbit coupling."], "caution": "The crystal's structure or ground state is in some doubt; see the notes after the results.", "values": {"mean_charges_e": {"Ba": 1.14, "Au": -1.3, "Zn": -0.99}, "mean_basin_volumes_Å3": {"Ba": 29.2, "Au": 37.5, "Zn": 35.2}}, "structure": {"cell": {"a": 4.035, "c": 8.056}, "sites": [["Ba", "2g", 0, 0, 0.2439], ["Au", "1c", 0.5, 0.5, 0], ["Zn", "1d", 0.5, 0.5, 0.5]], "relaxed_in": "r²SCAN", "starting_structure": "a calculated one from the Alexandria database"}, "ground_state": {"method": "r²SCAN", "program": "our DFT code", "energy_above_hull_meV_per_atom": 50, "magnetic_order": "none"}, "notes_on_the_results": {"notes": ["The remaining notes are on the crystal's structure and ground state.", "Another structure of this formula, one from Alexandria in space group R3m, lies 44 meV per atom below the crystal."]}, "run_times": {"this_property": ["Our DFT code, r²SCAN single point with Bader charges (4 atoms, 1,620 k-points): 33 s on 4 vCPUs (Intel Xeon)."]}}